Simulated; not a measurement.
{"formula": "GaRhF6", "space_group": "R-3", "property": "dielectric response", "method": {"name": "r²SCAN perturbation theory, at 0 K", "program": "dft", "known_error": "In our tests against measurements, in r²SCAN, electronic permittivities under 5, in transition metals' compounds, were typically 10% off (4 crystals), and static ones under 20 were 4% off (85, mostly measured at room temperature)."}, "notes": ["The indices and the reflectance, at normal incidence, hold well below the gap and above the vibrations, and the polarisability is by Clausius and Mossotti's relation. A single permittivity is a mean over directions, and the single index and the reflectance follow from the mean electronic permittivity. The principal indices are listed lowest first, and the birefringence is their spread.", "Tensors have x along a and y in the plane of a and b, and a Born tensor is that of the atom at its site's listed position, with a row for each direction of the field.", "The listed frequencies are harmonic, at Γ and transverse, with each degenerate set given once. Stability away from Γ wasn't calculated.", "The remaining notes are on the crystal's structure and ground state.", "In our tests on compounds of Rh, Ir, Pd, Pt or Au with oxygen or a halogen, the gap in r²SCAN was typically 30 to 50% narrower than HSE06's, which may itself be too wide."], "structure": {"cell": {"a": 4.899, "c": 13.388}, "sites": [["Ga", "3a", 0, 0, 0], ["Rh", "3b", 0, 0, 0.5], ["F", "18f", 0.009, 0.3591, 0.7478]], "relaxed_in": "r²SCAN", "starting_structure": "a calculated one, made by putting other elements into a structure from the Materials Project or the Crystallography Open Database and relaxing it with the learned potential PET-OMat"}, "values": {"static_permittivity": 5.53, "electronic_permittivity": 2.93, "ionic_permittivity": 2.6, "refractive_index": 1.71, "principal_refractive_indices": [1.697, 1.697, 1.742], "birefringence": 0.044, "reflectance_below_the_gap": 0.069, "electronic_polarisability_Å3_per_formula_unit": 8.68, "static_permittivity_tensor": [[5.25, 0, 0], [0, 5.25, 0], [0, 0, 6.1]], "electronic_permittivity_tensor": [[2.88, 0, 0], [0, 2.88, 0], [0, 0, 3.03]], "born_charges_e": [{"site": "Ga", "mean": 3.61, "tensor": [[3.48, 0.72, 0], [-0.72, 3.48, 0], [0, 0, 3.87]]}, {"site": "Rh", "mean": 2.9, "tensor": [[2.88, -0.28, 0], [0.28, 2.88, 0], [0, 0, 2.94]]}, {"site": "F", "mean": -1.09, "tensor": [[-1.37, -0.39, 0.72], [-0.25, -0.75, 0.3], [0.7, 0.33, -1.14]]}], "infrared_active_frequencies_cm-1": [208, 235, 239, 257, 401, 406, 536, 548], "permittivity_that_each_adds": [0.24, 0.52, 0.38, 0.07, 0.01, 0.31, 0.43, 0.64], "other_optical_frequencies_cm-1": [168, 269, 287, 324, 532, 637], "highest_polar_longitudinal_frequency_cm-1": 650}, "ground_state": {"method": "r²SCAN", "program": "dft", "energy_above_hull_meV_per_atom": 25, "magnetic_order": "none"}, "notes_on_the_results": {"notes": ["Of the 2.60 that the ions add to the mean permittivity, 0.64 comes from the vibration at 548 cm⁻¹ (kinetic energy 85% F and 12% Rh), 0.52 from that at 235 cm⁻¹ (49% F and 49% Ga) and 0.43 from that at 536 cm⁻¹ (83% F and 14% Rh). The lowest vibration that adds 0.1 or more is at 208 cm⁻¹ (92% F), and adds 0.24. The polar vibrations' mean frequency, weighted by what each adds and taken over inverse squares, is 303 cm⁻¹.", "The lowest optical vibration's kinetic energy is 100% F, and the highest one's 100% F.", "The structure's symmetry forbids piezoelectricity."]}, "run_times": {"this_property": ["r²SCAN DFPT Γ-point phonons, permittivity and Born charges with their ground state (8 atoms, 196 k-points, further k-points of its own for the field's response): 21 s on 16 vCPUs (Intel Xeon)."]}}